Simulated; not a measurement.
{"formula": "LaFeCo3B", "space_group": "P6/mmm", "property": "magnetocrystalline anisotropy and orbital moments", "method": {"name": "r²SCAN with spin–orbit coupling, in the projected form, by second variation, summed by tetrahedra, without the spins' canting", "program": "dft", "known_error": "On 20 ferromagnetic metals in our tests, given their measured structures and orders, it had the measured easy direction for 16 and the anisotropy constant within a factor of two for 10, but another order can reverse its sign. r²SCAN has no unique form for spins that can tilt. On 60 random magnets with small cells, in the DFT code but with smearing, older PAW data and coarser k-meshes, the spin–orbit part in its multicollinear form, which we trust less, differed from the projected form's by a median of 21%, and had the other sign for 6."}, "notes": ["These values belong to the calculated collinear order, which may well not be the real one, and another order would have others.", "The anisotropy is for 0 K, and includes the dipolar energy. We haven't tested the orbital moments against measurements.", "An element's sites are numbered as they come in the structure.", "The remaining notes are on the crystal's structure and ground state.", "r²SCAN puts the magnetic metals Cr, Fe and Co too low in energy beside many of their compounds, so one that has been made can seem unstable, most of all where that element is among its competing phases.", "r²SCAN can give a metal moments that are too large, or that the real one lacks, and can choose the wrong order."], "caution": "The crystal's structure or ground state is in some doubt; see the notes after the results.", "structure": {"cell": {"a": 5.177, "c": 6.761}, "sites": [["La", "1a", 0, 0, 0], ["La", "1b", 0, 0, 0.5], ["Fe", "2c", "1/3", "2/3", 0], ["Co", "6i", 0.5, 0, 0.2904], ["B", "2d", "1/3", "2/3", 0.5]], "relaxed_in": "r²SCAN", "starting_structure": "a guess, made by putting other elements into another crystal's structure, and relaxing or resizing it with learned potentials"}, "values": {"anisotropy_constant_MJ_per_m3": -1.71, "anisotropy_energy_meV_per_magnetic_atom": -0.21, "easy_plane_at_right_angles_to": "c", "direction_is_clear_of_the_k_point_error": true, "field_that_turns_it_out_of_the_plane_T": 5.9, "spin_magnetisation_T": 0.73, "orbital_moments_μB": {"spins along c": {"La1": -0.01, "La2": -0.013, "Fe": 0.034, "Co": 0.055}, "spins along a": {"La1": -0.008, "La2": -0.011, "Fe": 0.057, "Co": 0.05}}}, "ground_state": {"method": "r²SCAN", "program": "dft", "energy_above_hull_meV_per_atom": 138, "magnetic_order": "ferromagnetic", "kind_of_order_is_decided_in_this_method": false}, "notes_on_the_results": {"notes": ["Spin–orbit coupling is added to the collinear state by second variation. In r²SCAN the spin moments within atomic spheres are La1 −0.20, La2 −0.21, Fe 2.93, Co 0.98, B −0.08 μB. The magnetic atoms are taken to be those of Fe and Co.", "The spins lie in the plane at right angles to c. Along c they cost 0.210 meV per magnetic atom more, so K = −1.71 MJ/m³, to within about 0.06 from the k-points and how they are summed.", "In meV per magnetic atom, the energy along a less that along c is made of −0.227 from spin–orbit coupling in second variation with smearing, +0.011 from removing the smearing and +0.006 from the dipolar fields between the atoms (without a sample's shape). Half the change in each element's spin–orbit energy is La −0.027, Fe −0.132, Co −0.066, B +0.000. That splits what two elements cause together equally between them, and would add up to the first part if second order were exact.", "Orbital moments are means over a site's atoms, projected on orthogonalised (Löwdin) atomic orbitals, in second variation, and positive where parallel to the atom's spin.", "As a magnet it has no easy axis, and so no magnetic hardness.", "The dipolar part is summed over the spin density of the run without spin–orbit coupling. It leaves out each atom's field on itself, taking an atom to be all the points that lie nearest to it.", "In its projected form, r²SCAN sees the spin density only along the direction that is being tested, so a tilt of the spins away from that direction has no exchange field. Symmetry lets the spins cant when they lie along some of these directions. The projected form leaves out the energy of that canting, which can exceed the whole anisotropy, and reverse its sign.", "The finest k-mesh has 2,352 points. The directions' energies are summed on it by tetrahedra, which have no smearing but converge more slowly with the k-mesh. The density, the spin and orbital moments and the elements' shares have a Gaussian smearing of 0.1 eV. The PAW data and the cutoff, of 561 eV, are the defaults of the DFT code.", "The remaining notes are on the crystal's structure and ground state.", "The magnetic order is undecided, since the lowest states are too close to rank with confidence."]}, "run_times": {"this_property": ["r²SCAN single point (12 atoms, 294 k-points, spin-polarised): 30 s on 4 vCPUs (Intel Xeon).", "NumPy and SciPy, dipolar sum over the spin density: 8 s on 4 vCPUs (Intel Xeon).", "r²SCAN single point with force-theorem magnetic anisotropy, continued from the converged state (12 atoms, 294 k-points, 2,352-point k-mesh for the non-self-consistent bands, spin-polarised): 4.1 min on 4 vCPUs (Intel Xeon).", "Together these used 19 vCPU-minutes."]}}